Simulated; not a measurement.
{"series": "cyclo[C(CH2CH3)CH(O)CHCHCHCH]*, on the clean faces of conductors", "what_changes": "the face", "about": "These values are gathered from the members' own records, and the series may have further members that aren't given here. A pair of members is compared in the methods that have both. The methods disagree on it if two put it in opposite orders, each by more than any stated margin, and it's otherwise too close to tell if one is within that margin. Signs are counted likewise. A percentage is null where the mean size is within the margin. Agreement between methods doesn't show that they're right.", "quantities": [{"quantity": "the energy of 8 CH4(g) + H2O(g) → cyclo[C(CH2CH3)CH(O)CHCHCHCH]* + 12 H2(g), in eV", "methods_and_checks": ["Plane-wave PAW DFT. rev-vdW-DF2 made the structures and vibrations, from starts that learned potentials proposed, and r²SCAN+rVV10, optB88-vdW and RPBE are single points on those structures. optB88-vdW is close kin to rev-vdW-DF2, so their agreement shows little, and RPBE has no dispersion, so it binds large fragments too weakly. A star marks what is adsorbed. Each fragment is alone in its cell on a clean face, where a film that grows is crowded and rough. Energies are electronic, with no zero-point energy unless they say so. Against 9 binding energies of H, O and small molecules on Ru, Rh and Ir, derived from measurements, the mean absolute error was 0.33 eV (29% of the mean size) in rev-vdW-DF2, 0.49 (43%) in r²SCAN+rVV10, 0.33 (29%) in optB88-vdW and 0.29 (25%) in RPBE. In rev-vdW-DF2, all of them were too strong. RPBE's error is mostly that of NH₃ and two alkanes, which it binds too weakly or not at all. In rev-vdW-DF2, 7 differences between them of over 0.2 eV (0.61 on average) were 25% off, and 100% had the right sign. So rev-vdW-DF2 missed our pass mark (0.2 eV and 25%, with differences under 50% off and 85% right in sign). Trends between faces are barely tested. No measured case had a halogen, a precursor or a large ligand, or was on Mo or a compound."], "members": [{"member": "Ru(10-11)", "rev-vdW-DF2": 5.24, "r²SCAN+rVV10": 5.88, "optB88-vdW": 5.31, "RPBE": 8.79}, {"member": "Ru(10-15)", "rev-vdW-DF2": 5.47, "r²SCAN+rVV10": 6.11, "optB88-vdW": 5.48, "RPBE": 8.96}], "agreement": {"margin": 0.05, "all methods but RPBE": {"on_each_member's_sign": {"agree": 2, "disagree": 0}, "on_each_pair's_order": {"agree": 1, "disagree": 0}}, "all methods": {"on_each_member's_sign": {"agree": 2, "disagree": 0}, "on_each_pair's_order": {"agree": 1, "disagree": 0}}, "r²SCAN+rVV10 against rev-vdW-DF2": {"on_each_member's_sign": {"agree": 2, "disagree": 0}, "on_each_pair's_order": {"agree": 1, "disagree": 0}, "mean_difference": 0.64, "mean_absolute_difference_as_percent_of_the_mean_size": 12.0, "mean_absolute_difference_in_changes_between_members_as_percent_of_their_mean_size": 0.0}, "optB88-vdW against rev-vdW-DF2": {"on_each_member's_sign": {"agree": 2, "disagree": 0}, "on_each_pair's_order": {"agree": 1, "disagree": 0}, "mean_difference": 0.04, "mean_absolute_difference_as_percent_of_the_mean_size": 0.7, "mean_absolute_difference_in_changes_between_members_as_percent_of_their_mean_size": 26.1}, "RPBE against rev-vdW-DF2": {"on_each_member's_sign": {"agree": 2, "disagree": 0}, "on_each_pair's_order": {"agree": 1, "disagree": 0}, "mean_difference": 3.52, "mean_absolute_difference_as_percent_of_the_mean_size": 65.7, "mean_absolute_difference_in_changes_between_members_as_percent_of_their_mean_size": 26.1}}}]}